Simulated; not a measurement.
{"formula": "Ag4CuCl5", "space_group": "R3m", "property": "relaxed structure and formation energy", "method": {"name": "r²SCAN+rVV10", "program": "dft"}, "notes": ["A learned potential took the relaxation's first steps, and DFT finished it. No distortion of lower symmetry was looked for, except any that an order of spins or orbitals brings, so the crystal may be unstable against one.", "The hull is built from a list of measured and predicted phases of these elements, in the same method. Most of those were relaxed by a learned potential and then loosely by DFT, which in a few left the potential's cell as it was.", "In our tests the cohesive energies of 22 transition metals missed by 0.4 eV per atom on average, and a compound carries its elements' errors in proportion.", "A label such as Ag1 counts that element's sites, in the structure's order.", "The formation energy is relative to fcc Ag, fcc Cu and Cl₂ molecules.", "Our list of phases has no other structure of this formula, so none was compared.", "r²SCAN binds monovalent Cu in halides too weakly against divalent Cu and the metal, by 0.3 to 0.5 eV for each Cu atom in our tests against measurement. So it makes the real CuCl, CuBr and CuI unstable, and halides with less Cu too stable.", "r²SCAN+rVV10 puts Cu's and Ag's filled d levels too high, so such a compound's gap is typically 1 to 2 eV too narrow, and can close."], "caution": "Some of these results are doubtful; see the notes after them.", "structure": {"cell": {"a": 3.831, "c": 55.392}, "sites": [["Ag", "3a", 0, 0, 0], ["Ag", "3a", 0, 0, 0.1943], ["Ag", "3a", 0, 0, 0.4029], ["Ag", "3a", 0, 0, 0.5972], ["Cu", "3a", 0, 0, 0.7953], ["Cl", "3a", 0, 0, 0.0446], ["Cl", "3a", 0, 0, 0.2389], ["Cl", "3a", 0, 0, 0.4477], ["Cl", "3a", 0, 0, 0.6418], ["Cl", "3a", 0, 0, 0.8359]], "relaxed_in": "r²SCAN+rVV10", "before_relaxation": {"source": "a calculated one from the Alexandria database", "space_group": "R3m", "cell": {"a": 4.107, "c": 53.223}, "sites": [["Ag", "3a", 0, 0, 0], ["Ag", "3a", 0, 0, 0.1944], ["Ag", "3a", 0, 0, 0.4029], ["Ag", "3a", 0, 0, 0.5972], ["Cu", "3a", 0, 0, 0.796], ["Cl", "3a", 0, 0, 0.0483], ["Cl", "3a", 0, 0, 0.2427], ["Cl", "3a", 0, 0, 0.4514], ["Cl", "3a", 0, 0, 0.6455], ["Cl", "3a", 0, 0, 0.8398]]}}, "values": {"formation_energy_eV_per_atom": -0.576, "energy_above_hull_meV_per_atom": 89, "cohesive_energy_eV_per_atom": 2.91, "band_gap_eV": 0.46, "gap_is_direct": true, "least_direct_gap_eV": 0.46, "density_g_per_cm3": 4.76, "volume_Å3_per_atom": 23.47, "magnetic_order": "none", "dimensions_of_bonding": 3, "is_polar": true, "nearest_neighbours_Å": {"Cu–Cl": 2.25, "Ag–Cl": 2.47}, "neighbours": {"Ag1, Ag2, Ag3 and Ag4": "4 Cl at 2.47 to 2.61 Å [AgCl₄, with angles of 94, 95 and 122°]", "Cu": "4 Cl (1 at 2.25 and 3 at 2.35 Å) [CuCl₄ tetrahedron]", "Cl1, Cl2 and Cl4": "4 Ag at 2.47 to 2.61 Å", "Cl3": "3 Cu at 2.35 Å and 1 Ag at 2.48 Å", "Cl5": "1 Cu at 2.25 Å and 3 Ag at 2.61 Å"}, "shortest_distances_of_other_pairs_Å": {"Ag–Ag": 3.83, "Cu–Cu": 3.83, "Ag–Cu": 3.95}, "lowest_mixture_of_other_formulas": [{"formula": "AgCl", "space_group": "Fm-3m", "share_of_atoms": 0.8, "formation_energy_eV_per_atom": -0.673, "structure_is_from": "the Materials Project"}, {"formula": "Cu3Cl4", "space_group": "I-42m", "share_of_atoms": 0.175, "formation_energy_eV_per_atom": -0.725, "structure_is_from": "OQMD"}, {"formula": "Cu", "share_of_atoms": 0.025}], "energy_above_that_mixture_meV_per_atom": 89}, "notes_on_the_results": {"notes": ["With a gap as narrow as this crystal's, r²SCAN+rVV10 can put the wrong valley lowest, as it does in Ge.", "Through their 4 Cl, Ag1 and Ag4 each share corners with 12 Ag (Ag–Cl–Ag 95 to 122°). Through their 4 Cl, Ag2 and Ag3 each share corners with 9 Ag (Ag–Cl–Ag 94 to 122°) and 3 Cu. Through its 4 Cl, Cu shares corners with 6 Ag and 6 Cu (Cu–Cl–Cu 109°).", "No lower state came from starting with parallel or opposed spins.", "The band gap is direct, at Γ."], "on_the_method": {"known_error": "On compounds with a large volume per atom in our tests, it missed measured formation enthalpies by 0.06 eV per atom and volumes by 1.7% on average. Its competing phases and elements may have used any of our builds. Put on one zero, their energies agreed within 0.13 meV per atom in nine of ten, but about one magnetic run in fifty ended in another state."}}, "run_times": {"relaxation_and_ground_state": ["The learned potential PET-MAD, first guess at the structure, which DFT may not use (10 atoms): 17 s on 4 vCPUs (Intel Xeon).", "r²SCAN+rVV10 single point, 5 runs (10 atoms): from 7 s (49 k-points, light settings) to 26 s (200 k-points) on 4 vCPUs (Intel Xeon), summing to 93 s.", "r²SCAN+rVV10 relaxation (10 atoms, 100 k-points, 7 steps): 5 s on 16 vCPUs (AMD EPYC).", "r²SCAN+rVV10 single point with band energies (10 atoms, 121 k-points, bands at 63 k-points): 12 s on 16 vCPUs (Intel Xeon).", "r²SCAN+rVV10 single point with band energies (10 atoms, 121 k-points, bands at 8 k-points): 13 s on 4 vCPUs (Intel Xeon).", "Together these used 13 vCPU-minutes."]}}